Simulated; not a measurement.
{"formula": "Rb2RhCl2F4", "space_group": "I4/mmm", "property": "effective masses", "method": {"name": "r²SCAN without spin–orbit coupling or phonons, as the bare bands' conductivity masses, averaged over each edge's carriers at 300 K", "program": "The DFT code and BoltzTraP2 26.3.1"}, "notes": ["A carrier's mass is the harmonic mean over directions.", "The distance to the next band is the least at one k-point, among the states within 0.1 eV of the edge.", "A density-of-states mass is that of one band with both spins which would hold as many carriers.", "Spin–orbit coupling splits a degenerate valence top, and can make the holes' density-of-states mass lighter.", "The moments are held in their order, which a real crystal may have lost at 300 K. Another order, even of nearly the same energy, can halve or double a heavy mass.", "Values are capped at 50 mₑ. A heavier mass is only rough, and the interpolation's noise can make it far too light.", "Coordinates of k are in the reciprocal axes of the conventional cell.", "The remaining notes are on the crystal's structure and ground state.", "r²SCAN can choose the wrong magnetic order, or give one to a crystal that really has none."], "caution": "Some of these results are doubtful; see the notes after them.", "values": {"electron_mass_mₑ": 33, "electron_masses_by_direction_mₑ": {"in the ab plane": 27, "along c": "over 50"}, "electron_density_of_states_mass_mₑ": 9.1, "effective_density_of_conduction_states_at_300_K_per_cm3": 6.9e+20, "conduction_bottom_at": "zone-boundary point k = (0, 0, 1)", "distance_to_the_next_conduction_band_of_its_spin_eV": 1.9, "distance_to_the_conduction_bottom_of_the_other_spin_eV": 1.47, "hole_mass_mₑ": 3.6, "hole_masses_by_direction_mₑ": {"in the ab plane": 4.4, "along c": 2.7}, "hole_density_of_states_mass_mₑ": 4.0, "effective_density_of_valence_states_at_300_K_per_cm3": 2e+20, "valence_top_at": "zone-boundary point k = (0, 0, 1)", "distance_to_the_next_valence_band_of_its_spin_eV": 0.0, "distance_to_the_valence_top_of_the_other_spin_eV": 0.22}, "structure": {"cell": {"a": 6.669, "c": 8.405}, "sites": [["Rb", "4d", 0, 0.5, 0.25], ["Rh", "2a", 0, 0, 0], ["Cl", "4e", 0, 0, 0.2775], ["F", "8h", 0.2026, 0.2026, 0]], "relaxed_in": "r²SCAN", "starting_structure": "a calculated one from the Alexandria database"}, "ground_state": {"method": "r²SCAN", "program": "dft", "energy_above_hull_meV_per_atom": 18, "magnetic_order": "ferromagnetic", "kind_of_order_is_decided_in_this_method": false}, "notes_on_the_results": {"notes": ["Electrons, whose edge lies at the zone-boundary point k = (0, 0, 1): 27.1 mₑ in the ab plane and 62 along c, with a harmonic mean of 33.4. Their density-of-states mass, that of one band with both spins which would hold as many carriers as all their valleys do, is 9.09 mₑ. At the edge's own wavevector, the next band of its spin lies 1.90 eV higher. Among the states within 0.1 eV of the edge, that vertical distance is no smaller. The other spin's edge lies about 1.47 eV higher.", "Two bands of one spin meet at the valence top, to within 5 meV.", "The gap of these bands, 0.43 eV, is well under HSE06's, 1.98, so their edges may be other states than the real ones, or have other shapes.", "The remaining notes are on the crystal's structure and ground state.", "The magnetic order is undecided, since the lowest states are too close to rank with confidence.", "The gap depends on the order: in r²SCAN and on the same k-points, another state, with opposed spins and no net moment, has a gap that is 0.07 eV wider.", "Without a U, the gap in r²SCAN of a compound with moments on an open d shell can be several times too narrow.", "The ground state leaves out spin–orbit coupling, which is strong on Rh, and can change or remove the moments, and with them the order and any gap."], "on_the_method": {"known_error": "We have no test on magnets or on bands as narrow as its electrons' and holes', whose masses depend strongly on the functional, and whose real carriers often hop as small polarons."}}, "run_times": {"this_property": ["r²SCAN single point with band energies, 2 runs (9 atoms, 192 k-points, spin-polarised): 20 s (bands at 40 k-points) and 30 s (bands at 43 k-points) on 4 vCPUs (Intel Xeon).", "r²SCAN single point with band energies, 3 runs (9 atoms, 192 k-points, spin-polarised): from 18 s (bands at 179 k-points) to 45 s (bands at 320 k-points) on 16 vCPUs (Intel Xeon), summing to 86 s.", "BoltzTraP2, band interpolation and Boltzmann transport (9 atoms, 5 bands, 234 irreducible k-points): 5 s on 4 vCPUs (AMD EPYC).", "Together these used 27 vCPU-minutes."]}}